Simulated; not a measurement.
{"formula": "AcGeMoO6", "space_group": "P312", "property": "effective masses", "method": {"name": "r²SCAN+U without spin–orbit coupling or phonons, as the bare bands' conductivity masses, averaged over each edge's carriers at 300 K", "program": "The DFT code and BoltzTraP2 26.3.1"}, "notes": ["A carrier's mass is the harmonic mean over directions.", "The distance to the next band is the least at one k-point, among the states within 0.1 eV of the edge.", "The masses are averaged over magnetic domains.", "Spin–orbit coupling on its heavy atoms can change the masses markedly.", "The moments are held in their order, which a real crystal may have lost at 300 K. Another order, even of nearly the same energy, can halve or double a heavy mass.", "These masses can depend strongly on the U, and with the same U two codes differed by a quarter in one of our tests. Real carriers in such a crystal may hop as small polarons, which are left out.", "The remaining notes are on the crystal's structure and ground state.", "The gap in r²SCAN+U may be too narrow, but a U on Mo or W can also open a gap in a crystal that is really a metal.", "r²SCAN+U can choose the wrong magnetic order, or give one to a crystal that really has none.", "A U can give moments to a compound with one d electron that really has none, as it does the metal SrVO₃, and VO₂, whose ions really pair."], "caution": "Some of these results are doubtful; see the notes after them.", "values": {"electron_mass_mₑ": 6.4, "electron_masses_by_direction_mₑ": {"in the ab plane": 7.1, "along c": 5.5}, "electron_density_of_states_mass_mₑ": 11, "effective_density_of_conduction_states_at_300_K_per_cm3": 9.1e+20, "distance_to_the_next_conduction_band_of_its_spin_eV": 0.04, "hole_mass_mₑ": 4.0, "hole_masses_by_direction_mₑ": {"in the ab plane": 3.2, "along c": 8.4}, "hole_density_of_states_mass_mₑ": 4.2, "effective_density_of_valence_states_at_300_K_per_cm3": 2.2e+20, "distance_to_the_next_valence_band_of_its_spin_eV": 1.68}, "structure": {"cell": {"a": 5.174, "c": 5.308}, "sites": [["Ac", "1a", 0, 0, 0], ["Ge", "1d", "1/3", "2/3", 0.5], ["Mo", "1f", "2/3", "1/3", 0.5], ["O", "6l", 0.0106, 0.395, 0.2961]], "relaxed_in": "r²SCAN+U (U = 2.7 eV on Mo)", "starting_structure": "a calculated one from the Alexandria database"}, "ground_state": {"method": "r²SCAN+U", "program": "dft", "energy_above_hull_meV_per_atom": 35, "magnetic_order": "antiferromagnetic"}, "notes_on_the_results": {"notes": ["The magnetic cell is twice as large as the crystal's primitive cell. That folds the bands, so the next band can be the same one, brought from another wavevector."], "on_the_method": {"known_error": "We have no test on magnets or on bands as narrow as its electrons' and holes', whose masses depend strongly on the functional and the U, and whose real carriers often hop as small polarons."}}, "run_times": {"this_property": ["r²SCAN+U single point with band energies, 4 runs (18 atoms, 256 k-points, spin-polarised): from 86 s (bands at 78 k-points) to 4.2 min (bands at 320 k-points) on 16 vCPUs (Intel Xeon), summing to 12 min.", "BoltzTraP2, band interpolation and Boltzmann transport (18 atoms, 6 bands, 334 irreducible k-points): 3 s on 4 vCPUs (AMD EPYC).", "Together these used 3.3 vCPU-hours."]}}